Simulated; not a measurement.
{"material": "amorphous SiO₂/largely crystalline HfO₂ with an oxide layer of 50% Al and 50% W", "family": "dipole layers between amorphous silica and largely crystalline hafnia", "design": {"dopant": "Al", "codopant": "W", "share": 50}, "added_cations_1e14_per_cm2": {"Al": 3.63, "W": 3.63}, "method": "Learned potentials made this structure. NEP89 quenched the two films, and PET-MAD relaxed them, and then, with every mass set to 25 u, melted the middle of the stack at 5000 K, held it at 3200 K for 4.5 ps, cooled it to 1400 K in 9 ps and then to 100 K, and relaxed it. r²SCAN at 500 eV (PAW, Γ point, dipole correction) then relaxed it for up to 12 steps, towards 0.12 eV/Å. Atoms tagged 0 stayed where the potentials put them, and those tagged 2 moved as one body. The undoped stacks' and crystalline oxides' values were calculated beforehand in the DFT code, with the same PAW files. A threshold shift is the vacuum step of a blank, which is the same stack with a layer of HfO₂, less this stack's.", "check_against_measurements": "This method missed its check: for six elements, differences between mean shifts were 0.32 V off, where 0.25 was allowed and predicting no change gives 0.44. That supports a large change's direction, and not its size. The other quantities are unchecked. Measured with Al alone, in other stacks: +40 mV for each 10¹⁴/cm² (Suarez-Segovia et al., IEEE Electron Device Letters), and +0.12 V for 0.56 nm of its oxide (Zheng et al., IEEE Transactions on Electron Devices, 2022). No measured shift was compared for W.", "limits": "There is no silicon channel, gate metal or fixed charge, and the layer was put at the interface by hand. The potentials have no explicit long-range electrostatics. PET-MAD's energies favour large dipoles more than r²SCAN's do, so it probably exaggerates differences between layers. The slab's free faces can set its gap. The melt's height is fixed by an assumed volume for each oxide, which the added thickness mostly repeats.", "note": "This is one small glass. Its step scatters from glass to glass by 0.6 to 1.2 V, depending on the layer, so only the mean of many is a prediction. A state's shares are as the DFT code divides it among the atoms, and another division would give other shares.", "zero_of_the_shifts": "The blank only adds HfO₂ to HfO₂, which should shift nothing, yet its vacuum step lies 0.26 ± 0.05 V from that of the stack with no layer, for an unknown cause. So the zero of these shifts is unsure by about that much, and those from the blank were mostly more negative than the measured ones.", "threshold_shift_of_all_cells_V": {"mean": 0.095, "standard_error": 0.073, "cells": 124, "mean_from_the_stack_with_no_layer": 0.362}, "r2SCAN": {"vacuum_step_hafnia_less_silica_eV": -1.375, "slab_gap_eV": 3.43, "highest_filled_state_shares": {"O": 0.95, "Si": 0.0, "Hf": 0.04, "Al": 0.0, "W": 0.0}, "lowest_empty_state_shares": {"O": 0.39, "Si": 0.01, "Hf": 0.03, "Al": 0.0, "W": 0.57}, "threshold_shift_V": -0.315, "largest_force_left_eV_per_angstrom": 0.232, "dopants": {"Al": {"effective_coordination_number": 4.51, "oxygen_bond_angstrom": 1.819, "share_of_its_oxygens_on_Si": 0.12, "share_of_its_oxygens_on_Hf": 0.59}, "W": {"effective_coordination_number": 4.53, "oxygen_bond_angstrom": 1.831, "share_of_its_oxygens_on_Si": 0.11, "share_of_its_oxygens_on_Hf": 0.44}}, "Si_O_Si_bridges": 46, "oxygens_on_one_Si": 4, "O_O_bonds": 0}, "structure_from_the_learned_potentials": {"cell_angstrom": [10.5, 10.5, 30.0], "elements": "O O O O O O O O O Si O O Si Si O Si Si Si O O O O O O O Si O O O O O Si O O O O O O O O O O Si Si Si O Si O O O Si O O O Si Si O O Si Si Si O Si O Si Si O O Si O Si Si O Hf O O O O O O O Hf Hf O O O Hf Hf O Hf O O O Hf Hf O Hf O O O Hf O O O O O O Hf O O O O Hf O O Hf O Hf Hf O O O O Hf O Hf O O O O O Hf O Hf Hf O Hf Hf O Hf O Hf O O O O Al O O O O O O O O O O Al W O O Al W O O W O W Al O", "tags": "10010001001010111010110111011000110111100011001000000010111011111011000022212112122111212112221111111212121121222111112212211211122222122122212211111111111111111111111111", "positions_angstrom": [[3.119, 2.185, 10.148], [7.977, 2.748, 7.11], [0.426, 9.484, 7.692], [2.075, 8.853, 11.87], [2.584, 2.646, 5.983], [4.185, 0.449, 6.444], [9.515, 9.741, 5.506], [1.487, 5.808, 10.009], [2.039, 4.202, 8.009], [7.746, 1.691, 8.306], [10.171, 10.029, 12.452], [6.371, 1.012, 7.849], [2.363, 0.87, 9.699], [0.568, 9.525, 6.066], [5.937, 6.394, 14.229], [5.318, 5.08, 10.009], [1.572, 5.535, 11.593], [9.56, 9.828, 8.48], [5.444, 0.175, 10.546], [1.297, 8.131, 5.569], [8.637, 6.056, 10.355], [3.107, 9.972, 9.677], [8.597, 4.931, 5.869], [8.858, 7.873, 12.116], [7.444, 1.921, 9.909], [3.383, 3.134, 11.381], [0.085, 3.268, 6.481], [7.996, 5.508, 12.827], [5.845, 5.916, 11.379], [8.351, 9.051, 7.725], [9.152, 0.88, 8.31], [5.559, 10.349, 7.102], [3.883, 2.346, 12.692], [0.09, 5.809, 12.189], [2.138, 6.81, 7.744], [1.283, 0.695, 10.918], [9.703, 9.259, 9.973], [6.496, 1.732, 12.369], [2.09, 4.007, 11.796], [9.245, 4.48, 8.453], [2.243, 1.184, 8.135], [7.773, 6.522, 7.82], [9.059, 6.292, 11.894], [3.417, 7.941, 12.053], [9.147, 3.828, 6.944], [1.614, 5.299, 5.686], [5.401, 2.513, 13.23], [8.038, 7.598, 5.483], [1.598, 0.23, 5.733], [6.657, 4.666, 9.08], [1.607, 3.85, 6.491], [4.051, 5.562, 9.002], [10.165, 6.702, 6.849], [6.602, 9.758, 5.962], [6.797, 0.909, 11.022], [1.216, 6.734, 6.409], [1.807, 0.096, 13.716], [4.22, 8.205, 13.391], [4.612, 9.483, 9.83], [2.69, 1.112, 6.566], [6.371, 5.504, 12.904], [2.795, 6.434, 12.145], [9.107, 9.326, 11.482], [4.423, 8.168, 10.761], [1.25, 10.192, 12.216], [8.066, 5.465, 9.0], [4.719, 3.832, 10.811], [7.78, 10.206, 11.426], [8.619, 6.443, 6.447], [5.19, 9.317, 8.334], [2.451, 5.576, 8.757], [8.099, 9.102, 6.113], [5.665, 3.996, 22.7], [4.195, 7.497, 24.087], [2.899, 2.25, 24.462], [1.185, 5.392, 16.879], [5.342, 9.246, 24.512], [7.07, 5.796, 20.669], [7.352, 2.243, 16.312], [8.194, 3.998, 22.51], [7.652, 3.658, 18.839], [6.781, 5.746, 22.99], [1.531, 2.249, 22.987], [4.286, 2.198, 20.76], [10.341, 4.304, 19.163], [4.395, 7.976, 19.117], [1.532, 9.248, 22.985], [9.431, 8.464, 16.41], [0.093, 2.246, 24.514], [3.036, 0.633, 20.414], [4.878, 10.396, 16.596], [2.9, 9.251, 24.46], [2.898, 5.752, 24.461], [4.195, 0.496, 24.09], [8.69, 4.182, 20.448], [6.675, 5.182, 17.034], [3.313, 3.98, 20.341], [3.115, 3.212, 15.939], [2.452, 0.749, 16.103], [5.181, 3.992, 19.393], [5.629, 9.182, 18.128], [2.945, 7.498, 22.502], [2.306, 3.54, 18.61], [5.34, 5.746, 24.512], [9.54, 2.466, 17.449], [8.149, 5.749, 24.466], [1.773, 2.32, 20.845], [5.778, 2.062, 19.393], [0.415, 3.999, 22.7], [7.164, 0.572, 18.625], [0.416, 7.499, 22.699], [0.093, 9.248, 24.512], [9.446, 7.498, 24.092], [4.696, 0.146, 19.329], [9.701, 0.422, 18.743], [5.623, 5.954, 19.107], [0.832, 9.429, 17.044], [0.528, 9.324, 19.15], [4.194, 3.996, 24.09], [8.195, 0.498, 22.508], [9.692, 9.27, 20.695], [8.151, 2.25, 24.467], [8.196, 7.497, 22.508], [0.509, 2.344, 19.017], [1.8, 5.586, 20.796], [6.782, 2.248, 22.992], [5.472, 7.756, 16.377], [4.301, 5.874, 20.676], [5.219, 1.811, 14.695], [2.945, 0.498, 22.504], [5.667, 0.498, 22.7], [9.448, 0.496, 24.091], [0.416, 0.498, 22.696], [1.53, 5.75, 22.986], [2.966, 7.359, 20.383], [5.342, 2.247, 24.517], [6.783, 9.248, 22.99], [8.424, 0.465, 20.425], [5.669, 7.497, 22.699], [9.445, 3.997, 24.094], [8.15, 9.25, 24.465], [8.285, 7.707, 20.247], [2.942, 3.998, 22.506], [0.092, 5.748, 24.515], [7.104, 9.327, 20.844], [9.581, 2.278, 20.506], [8.494, 0.952, 17.392], [1.713, 0.584, 18.933], [3.473, 5.889, 15.399], [9.454, 8.081, 18.429], [3.797, 5.672, 18.042], [4.823, 2.285, 17.55], [9.57, 6.124, 20.526], [0.262, 8.674, 14.773], [9.022, 4.541, 15.772], [8.436, 10.091, 16.336], [6.888, 7.629, 18.71], [6.719, 6.562, 15.879], [4.151, 1.498, 16.136], [2.068, 9.255, 20.777], [8.278, 7.171, 15.666], [4.38, 7.395, 14.935], [8.055, 3.744, 16.93], [2.976, 8.501, 15.555], [7.07, 2.093, 20.913], [2.822, 4.86, 16.752], [5.862, 4.036, 13.367], [1.672, 9.624, 15.377], [0.522, 5.866, 19.552], [1.376, 7.368, 19.101]]}, "structure_after_r2SCAN": {"cell_angstrom": [10.5, 10.5, 30.0], "elements": "O O O O O O O O O Si O O Si Si O Si Si Si O O O O O O O Si O O O O O Si O O O O O O O O O O Si Si Si O Si O O O Si O O O Si Si O O Si Si Si O Si O Si Si O O Si O Si Si O Hf O O O O O O O Hf Hf O O O Hf Hf O Hf O O O Hf Hf O Hf O O O Hf O O O O O O Hf O O O O Hf O O Hf O Hf Hf O O O O Hf O Hf O O O O O Hf O Hf Hf O Hf Hf O Hf O Hf O O O O Al O O O O O O O O O O Al W O O Al W O O W O W Al O", "tags": "10010001001010111010110111011000110111100011001000000010111011111011000022212112122111212112221111111212121121222111112212211211122222122122212211111111111111111111111111", "positions_angstrom": [[3.006, 2.315, 10.21], [7.977, 2.748, 7.11], [0.426, 9.484, 7.692], [2.055, 8.866, 11.769], [2.584, 2.646, 5.983], [4.185, 0.449, 6.444], [9.515, 9.741, 5.506], [1.526, 5.786, 10.035], [2.039, 4.202, 8.009], [7.746, 1.691, 8.306], [10.231, 9.999, 12.491], [6.371, 1.012, 7.849], [2.358, 0.961, 9.706], [0.568, 9.525, 6.066], [6.136, 6.731, 14.068], [5.323, 5.118, 9.992], [1.619, 5.612, 11.633], [9.56, 9.828, 8.48], [5.574, 0.216, 10.557], [1.297, 8.131, 5.569], [8.691, 6.081, 10.323], [3.218, 10.141, 9.77], [8.597, 4.931, 5.869], [8.79, 7.925, 12.079], [7.492, 1.991, 9.881], [3.377, 3.217, 11.453], [0.085, 3.268, 6.481], [8.05, 5.533, 12.767], [5.894, 6.03, 11.281], [8.351, 9.051, 7.725], [9.152, 0.88, 8.31], [5.559, 10.349, 7.102], [3.973, 2.428, 12.73], [0.137, 5.946, 12.194], [2.138, 6.81, 7.744], [1.197, 0.694, 10.816], [9.666, 9.29, 9.987], [6.586, 2.004, 12.262], [2.11, 4.093, 11.935], [9.245, 4.48, 8.453], [2.243, 1.184, 8.135], [7.773, 6.522, 7.82], [9.1, 6.36, 11.858], [3.428, 8.028, 12.016], [9.147, 3.828, 6.944], [1.614, 5.299, 5.686], [5.505, 2.749, 13.154], [8.038, 7.598, 5.483], [1.598, 0.23, 5.733], [6.657, 4.666, 9.08], [1.607, 3.85, 6.491], [4.051, 5.562, 9.002], [10.165, 6.702, 6.849], [6.602, 9.758, 5.962], [6.882, 1.019, 11.034], [1.216, 6.734, 6.409], [1.976, 0.275, 13.507], [4.179, 8.417, 13.355], [4.687, 9.563, 9.85], [2.69, 1.112, 6.566], [6.431, 5.698, 12.814], [2.871, 6.502, 12.135], [9.12, 9.387, 11.511], [4.461, 8.236, 10.748], [1.275, 10.224, 12.133], [8.066, 5.465, 9.0], [4.707, 3.91, 10.849], [7.868, 10.369, 11.549], [8.619, 6.443, 6.447], [5.19, 9.317, 8.334], [2.451, 5.576, 8.757], [8.099, 9.102, 6.113], [6.266, 4.45, 22.476], [4.797, 7.95, 23.863], [3.501, 2.703, 24.238], [1.604, 5.893, 17.214], [5.943, 9.7, 24.289], [7.676, 6.265, 20.498], [7.895, 2.651, 16.087], [8.796, 4.451, 22.286], [8.292, 4.246, 18.593], [7.383, 6.2, 22.767], [2.132, 2.703, 22.764], [4.84, 2.647, 20.558], [10.983, 4.623, 19.084], [5.012, 8.382, 18.961], [2.133, 9.702, 22.761], [9.836, 8.804, 16.196], [0.694, 2.7, 24.29], [3.593, 1.075, 20.207], [5.234, 10.785, 16.554], [3.502, 9.704, 24.236], [3.5, 6.206, 24.237], [4.796, 0.95, 23.866], [9.321, 4.626, 20.241], [7.151, 5.539, 16.716], [3.906, 4.452, 20.152], [3.482, 3.608, 15.897], [2.867, 1.125, 15.764], [5.8, 4.44, 19.232], [6.194, 9.621, 17.975], [3.546, 7.952, 22.279], [2.894, 3.918, 18.422], [5.941, 6.199, 24.289], [10.06, 2.892, 17.258], [8.751, 6.203, 24.243], [2.338, 2.74, 20.63], [6.312, 2.485, 19.207], [1.016, 4.452, 22.477], [7.705, 1.037, 18.414], [1.017, 7.952, 22.476], [0.695, 9.702, 24.289], [10.047, 7.951, 23.869], [5.282, 0.548, 19.213], [10.23, 0.853, 18.538], [6.213, 6.394, 18.986], [1.144, 10.022, 16.788], [1.079, 9.757, 18.926], [4.795, 4.449, 23.867], [8.797, 0.951, 22.284], [10.265, 9.702, 20.47], [8.753, 2.703, 24.244], [8.798, 7.95, 22.285], [1.014, 2.699, 18.838], [2.388, 6.034, 20.492], [7.384, 2.702, 22.769], [5.888, 8.127, 16.206], [4.898, 6.324, 20.533], [5.603, 2.094, 14.641], [3.546, 0.952, 22.28], [6.268, 0.952, 22.477], [10.049, 0.95, 23.867], [1.018, 0.951, 22.473], [2.132, 6.203, 22.763], [3.531, 7.805, 20.17], [5.943, 2.7, 24.293], [7.384, 9.701, 22.766], [8.97, 0.898, 20.204], [6.27, 7.95, 22.476], [10.046, 4.451, 23.87], [8.752, 9.704, 24.242], [8.887, 8.124, 20.011], [3.544, 4.452, 22.282], [0.694, 6.202, 24.291], [7.67, 9.76, 20.602], [10.139, 2.665, 20.342], [9.019, 1.386, 17.153], [2.292, 0.992, 18.692], [3.749, 6.26, 15.433], [10.018, 8.482, 18.199], [4.295, 6.042, 18.005], [5.263, 2.7, 17.445], [10.192, 6.566, 20.146], [0.813, 8.719, 14.717], [9.625, 4.977, 15.604], [8.872, 10.458, 16.176], [7.478, 8.032, 18.472], [7.089, 6.956, 15.622], [4.513, 1.884, 16.066], [2.641, 9.708, 20.574], [8.633, 7.587, 15.398], [4.651, 7.739, 14.905], [8.568, 4.187, 16.689], [3.423, 8.906, 15.687], [7.653, 2.565, 20.682], [3.211, 5.221, 16.823], [5.803, 4.306, 13.342], [2.082, 9.912, 15.223], [1.15, 6.272, 19.102], [1.973, 7.89, 18.874]]}, "run_times": ["melt and quench of 2 cells with the learned potential PET-MAD, 64 runs (170 atoms): 2,884 to 5,459 s each on 4 vCPUs (AMD EPYC).", "r²SCAN relaxation, 127 runs (170 atoms): 126 to 1,342 s each on 16 vCPUs (AMD EPYC, Intel Xeon).", "HSE06 single point, 4 runs (170 atoms): 478 to 1,537 s each on 16 vCPUs (AMD EPYC, Intel Xeon)."]}